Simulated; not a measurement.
{"formula": "TbErAg2Se4", "space_group": "Cmm2", "property": "relaxed structure and formation energy", "method": {"name": "r²SCAN", "program": "our DFT code", "known_error": "On compounds of trivalent lanthanides with 4f in the core in our tests, it missed measured volumes by 1.5% and five formation enthalpies by 0.1 eV per atom on average. Its competing phases and elements may have used any of our builds. Put on one zero, their energies agreed within 0.13 meV per atom in nine of ten, but about one magnetic run in fifty ended in another state."}, "notes": ["A learned potential took the relaxation's first steps, and DFT finished it. No distortion of lower symmetry was looked for, except any that an order of spins or orbitals brings, so the crystal may be unstable against one.", "The hull is built from a list of measured and predicted phases of these elements, in the same method. Most of those were relaxed by a learned potential and then loosely by DFT, which in a few left the potential's cell as it was.", "A label such as Se1 counts that element's sites, in the structure's order.", "Our list of phases has no other structure of this formula, so none was compared.", "Tb and Er are calculated as trivalent, with their 4f electrons held in the core, so those moments and levels are left out. Their PAW files are pslibrary's, regenerated with an added f projector that was set by agreement with VASP.", "Holding 4f in the core leaves false steps in formation energy from one lanthanide to the next. The energy above the hull mostly cancels these steps. A frozen 4f shell overstates the lanthanides' contraction. In our r²SCAN tests against measured cells, insulators' volumes were typically 2% too large with Pr or Nd and 1 to 2% too small with Dy to Tm, against 0.5% too large with Y, La or Lu.", "r²SCAN puts Cu's and Ag's filled d levels too high, so such a compound's gap is typically 0.6 to 1.1 eV too narrow, and can close."], "values": {"formation_energy_eV_per_atom": -1.433, "energy_above_hull_meV_per_atom": 0, "band_gap_eV": 1.36, "gap_is_direct": true, "least_direct_gap_eV": 1.36, "density_g_per_cm3": 7.32, "volume_Å3_per_atom": 24.31, "magnetic_order_without_4f_moments": "none", "dimensions_of_bonding": 3, "is_polar": true, "nearest_neighbours_Å": {"Ag–Se": 2.71, "Er–Se": 2.83, "Tb–Se": 2.86}, "neighbours": {"Ag": "4 Se at 2.71 Å [AgSe₄, with angles of 100, 102, 128 and 129°]", "Tb": "6 Se (2 at 2.86, 2 at 2.88 and 2 at 2.91 Å) [TbSe₆ octahedron, angles 84 to 95°]", "Er": "6 Se (2 at 2.83, 2 at 2.84 and 2 at 2.89 Å) [ErSe₆ octahedron, angles 83 to 96°]", "Se1": "2 Ag at 2.71 Å, 1 Er at 2.84 Å and 2 Tb at 2.86 and 2.91 Å", "Se2": "2 Ag at 2.71 Å, 2 Er at 2.83 and 2.89 Å and 1 Tb at 2.88 Å"}, "shortest_distances_of_other_pairs_Å": {"Ag–Tb": 3.49, "Ag–Er": 3.5}, "lowest_mixture_of_other_formulas": [{"formula": "ErAgSe2", "space_group": "P-42_1m", "share_of_atoms": 0.5, "formation_energy_eV_per_atom": -1.424, "structure_is_by_analogy": true}, {"formula": "TbAgSe2", "space_group": "P-42_1m", "share_of_atoms": 0.5, "formation_energy_eV_per_atom": -1.44, "structure_is_by_analogy": true}], "energy_above_that_mixture_meV_per_atom": -1}, "structure": {"cell": {"a": 9.553, "b": 9.552, "c": 4.262}, "sites": [["Ag", "4c", 0.25, 0.25, 0], ["Tb", "2a", 0, 0, 0.2108], ["Er", "2b", 0, 0.5, 0.7845], ["Se", "4d", 0.204, 0, 0.7191], ["Se", "4e", 0, 0.3005, 0.2757]], "relaxed_in": "r²SCAN", "before_relaxation": {"source": "a calculated one from the Open Quantum Materials Database", "space_group": "Cmm2", "cell": {"a": 9.542, "b": 9.557, "c": 4.308}, "sites": [["Ag", "4c", 0.25, 0.25, 0], ["Tb", "2a", 0, 0, 0.204], ["Er", "2b", 0, 0.5, 0.796], ["Se", "4d", 0.2038, 0, 0.7163], ["Se", "4e", 0, 0.3, 0.2836]]}}, "notes_on_the_results": {"notes": ["Through its 4 Se, Ag shares edges with 2 Tb and 2 Er, and corners with 4 Ag (Ag–Se–Ag 124°), 2 Tb and 2 Er. Through its 6 Se, Tb shares edges with 4 Ag and 2 Tb, and corners with 4 Ag and 8 Er. Through its 6 Se, Er shares edges with 4 Ag and 2 Er, and corners with 4 Ag and 8 Tb.", "The formation energy is relative to fcc Ag, hcp Tb (taken without spin, though weak 5d moments would lower that metal by about 20 meV per atom in r²SCAN with 4f frozen), hcp Er (taken without spin, though weak 5d moments would lower that metal by about 20 meV per atom in r²SCAN with 4f frozen) and trigonal Se.", "The ErAgSe₂ in the mixture lies 6 meV per atom below a measured form, which is in space group P2_12_12_1 (COD 2106761).", "No moments survive from a start with parallel spins.", "The band gap is direct, at Γ."]}, "run_times": {"relaxation_and_ground_state": ["The learned potential PET-OMat, first guess at the structure, which DFT may not use (8 atoms): 8 s on 4 vCPUs (AMD EPYC).", "Our DFT code, r²SCAN single point, 2 runs (8 atoms): 27 s (48 k-points, spin-polarised) and 41 s (192 k-points) on 4 vCPUs (Intel Xeon).", "Our DFT code, r²SCAN relaxation (8 atoms, 48 k-points, 6 steps): 32 s on 4 vCPUs (Intel Xeon).", "Our DFT code, r²SCAN single point with band energies, 2 runs (8 atoms, 48 k-points): 18 s (bands at 4 k-points) and 38 s (bands at 68 k-points) on 4 vCPUs (Intel Xeon).", "Together these used 11 vCPU-minutes."]}}